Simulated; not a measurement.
{"formula": "RbRuAsO6", "space_group": "P312", "property": "effective masses", "method": {"name": "r²SCAN without spin–orbit coupling or phonons, as the bare bands' conductivity masses, averaged over each edge's carriers at 300 K", "program": "The DFT code and BoltzTraP2 26.3.1", "known_error": "We have no test on the edges of a gap that may lie between d levels, whose masses depend strongly on the functional."}, "notes": ["A carrier's mass is the harmonic mean over directions.", "The distance to the next band is the least at one k-point, among the states within 0.1 eV of the edge.", "Coordinates of k are in the reciprocal axes of the conventional cell."], "caution": "Some of these results are doubtful; see the notes after them.", "values": {"electron_mass_mₑ": 2.9, "electron_masses_by_direction_mₑ": {"in the ab plane": 2.5, "along c": 4.7}, "electron_density_of_states_mass_mₑ": 4.6, "effective_density_of_conduction_states_at_300_K_per_cm3": 2.5e+20, "conduction_bottom_at": "near k = (0.34, 0.33, 0.18)", "distance_to_the_next_conduction_band_eV": 0.41, "hole_mass_mₑ": 2.2, "hole_masses_by_direction_mₑ": {"in the ab plane": 1.5, "along c": 22}, "hole_density_of_states_mass_mₑ": 4.5, "effective_density_of_valence_states_at_300_K_per_cm3": 2.4e+20, "valence_top_at": "near k = (0.33, 0.33, 0.36)", "distance_to_the_next_valence_band_eV": 1.4}, "structure": {"cell": {"a": 5.075, "c": 6.185}, "sites": [["Rb", "1a", 0, 0, 0], ["Ru", "1d", "1/3", "2/3", 0.5], ["As", "1f", "2/3", "1/3", 0.5], ["O", "6l", 0.4263, 0.0072, 0.6778]], "relaxed_in": "r²SCAN", "starting_structure": "a calculated one from the Alexandria database"}, "ground_state": {"method": "r²SCAN", "program": "dft", "energy_above_hull_meV_per_atom": 62, "magnetic_order": "none"}, "notes_on_the_results": {"notes": ["The gap of these bands, 0.46 eV, is well under HSE06's with spin–orbit coupling, 1.68, but HSE06 can overstate the gaps of such compounds, so either may be the nearer.", "The remaining notes are on the crystal's structure and ground state.", "Started from a learned potential's guess instead, DFT relaxes the crystal into another form, with space group C2 and 15.40 Å³ per atom, which is 5 meV per atom lower, and which the energy above the hull doesn't count.", "In r²SCAN, a gap as narrow as this crystal's is often half the real one, or less."]}, "run_times": {"this_property": ["r²SCAN single point with band energies, 3 runs (9 atoms, 180 k-points): from 8 s (bands at 2 k-points) to 16 s (bands at 55 k-points) on 4 vCPUs (Intel Xeon), summing to 34 s.", "r²SCAN single point with band energies, 3 runs (9 atoms, 180 k-points): from 9 s (bands at 252 k-points) to 21 s (bands at 320 k-points) on 16 vCPUs (Intel Xeon), summing to 43 s.", "BoltzTraP2, band interpolation and Boltzmann transport (9 atoms, 3 bands, 290 irreducible k-points): 7 s on 4 vCPUs (Intel Xeon).", "Together these used 14 vCPU-minutes."]}}